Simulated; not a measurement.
{"formula": "NaTl2PaSe4", "space_group": "P2/m", "property": "band gap", "method": {"name": "HSE06, without phonons or spin–orbit coupling, but for the values that name the coupling", "program": "dft", "known_error": "In our three tests on gaps that end in an empty f level, HSE06 without spin–orbit coupling lay 0 to 1.1 eV above the measured optical gap."}, "notes": ["HSE06's band edges were sought on its k-mesh, at points where the ground state's bands lie at or near their edges, and where its own levels pointed to a narrower gap. So a place that symmetry doesn't fix is usually taken from those bands, and is only rough.", "The change that spin–orbit coupling makes to the gap is from HSE06 made self-consistent with it.", "Coordinates of k are in the reciprocal axes of the conventional cell.", "The remaining notes are on the crystal's structure and ground state.", "Few compounds of Pa have been made, so a missing competing phase is likelier than usual."], "structure": {"cell": {"a": 7.142, "b": 4.233, "c": 7.959, "beta": 107.1}, "sites": [["Na", "1a", 0, 0, 0], ["Tl", "1f", 0, 0.5, 0.5], ["Tl", "1g", 0.5, 0, 0.5], ["Pa", "1e", 0.5, 0.5, 0], ["Se", "2m", 0.2798, 0, 0.7954], ["Se", "2n", 0.2644, 0.5, 0.2086]], "relaxed_in": "r²SCAN+rVV10", "starting_structure": "a calculated one from the Alexandria database"}, "values": {"band_gap_eV": 1.4, "gap_type": "indirect", "valence_top_at": "zone-boundary point k = (0, 0, 0.5)", "conduction_bottom_at": "near k = (0.5, 0.33, −0.5)", "least_direct_gap_eV": 1.94, "least_direct_gap_at": "zone-boundary point k = (0, 0.5, 0)", "band_gap_with_spin_orbit_eV": 1.22, "least_direct_gap_with_spin_orbit_eV": 1.64}, "ground_state": {"method": "r²SCAN+rVV10", "program": "dft", "energy_above_hull_meV_per_atom": 0, "band_gap_eV": 0.81, "band_gap_with_spin_orbit_eV": 0.59, "magnetic_order": "none"}, "run_times": {"this_property": ["HSE06 single point with band energies, 2 runs (8 atoms): 54 s (16 k-points, bands at 1 k-point) and 94 s (72 k-points, bands at 5 k-points) on 16 vCPUs.", "HSE06+SOC single point with band energies (8 atoms, 16 k-points, bands at 1 k-point): 2.6 min on 16 vCPUs (AMD EPYC).", "Together these used 81 vCPU-minutes."]}}